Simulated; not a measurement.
{"formula": "SrV10O15", "space_group": "Cmce", "property": "altermagnetism and spin splitting", "method": {"name": "r²SCAN+U (U = 1 eV on V)", "program": "dft", "known_error": "Its classing of a given order agreed with a second analysis for all 137 antiferromagnets in our tests, so it is as sure as the calculated order and structure."}, "notes": ["These values belong to the calculated collinear order, which may well not be the real one, and another order would have others.", "The remaining notes are on the crystal's structure and ground state.", "In our tests on oxides, the gap in r²SCAN with a U missed measured ones by 0.5 eV on average, and was about as often too wide as too narrow.", "r²SCAN+U can choose the wrong magnetic order, or give one to a crystal that really has none."], "caution": "Some of these results are doubtful; see the notes after them.", "structure": {"cell": {"a": 11.558, "b": 10.16, "c": 9.466}, "sites": [["Sr", "4a", 0, 0, 0], ["V", "8f", 0, 0.1785, 0.3692], ["V", "16g", 0.1246, 0.0853, 0.6431], ["V", "16g", 0.2444, 0.1661, 0.118], ["O", "4b", 0.5, 0, 0], ["O", "8d", 0.2587, 0, 0], ["O", "8e", 0.25, 0.3226, 0.25], ["O", "8f", 0, 0.1523, 0.7608], ["O", "16g", 0.122, 0.2612, 0.0047], ["O", "16g", 0.1252, 0.0875, 0.2561]], "relaxed_in": "r²SCAN+U (U = 1 eV on V)", "starting_structure": "a measured one from the Crystallography Open Database"}, "values": {"is_altermagnet": false, "largest_spin_moment_within_a_sphere_μB": 1.73, "best_other_order_less_best_altermagnet_meV_per_magnetic_atom": 0.0}, "ground_state": {"method": "r²SCAN+U", "program": "dft", "energy_above_hull_meV_per_atom": 0, "magnetic_order": "antiferromagnetic", "kind_of_order_is_decided_in_this_method": false}, "notes_on_the_results": {"notes": ["In the calculated order, spins are parallel out to 2.50 Å, and opposed in all of the V3–V3 pairs at 2.81 Å and in all of the V2–V2 pairs at 2.88 Å. An element's sites are numbered as they come in the structure. The real crystal's pattern can be another.", "It isn't an altermagnet, since an inversion takes one spin's atoms to the other's, which makes the two spins' bands the same at every k-point. Of the orders that were searched, the best altermagnet lies within 1 meV per V of it, which is too close to rank. That compares the best order of each sort on the structure and k-points of the search's rougher runs, and so leaves out what each gains by relaxing.", "The remaining notes are on the crystal's structure and ground state.", "The magnetic order is undecided, since the lowest states are too close to rank with confidence.", "In its magnetic order, a distortion strains the crystal by up to 0.3% and shifts atoms by up to 0.01 Å, which is averaged out in the structure that is given."]}}